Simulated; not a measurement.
{"formula": "Sr(N3)2", "space_group": "Fddd", "property": "the electronic and static permittivities, Born charges and optical vibrations at Γ", "method": {"name": "the dielectric response, starting from the crystal as relaxed in r²SCAN+D3", "program": "our DFT code", "run_in": "r²SCAN+D3", "as_run": ["Our DFT code calculated the response to a field and the vibrations at Γ by perturbation theory in r²SCAN+D3, for the relaxed crystal."], "by_quantity": ["birefringence: r²SCAN+D3, of the electrons alone, at long wavelengths; in size", "refractive index: r²SCAN+D3, of the electrons alone, at long wavelengths"], "in_general": "Perturbation theory gives the electronic permittivity and, except in most magnets, the Born charges. Where it can't take the ground state's functional, another stands in. Harmonic vibrations give the ions' part. Against measurements, r²SCAN's electronic permittivity was typically 5% off (HSE06's 2%), at worst 31% high or 66% low, and the top frequency 3%. Across 120 crystals, r²SCAN's static permittivity was typically 4% off below 20, and 21% above. Our DFT code gives the electrons' response and force constants. A repeat uses VASP. Our own scripts take slopes where runs give only forces or Berry phases, impose symmetry and sum rules, find the modes, and apply Gonze and Lee's formulas."}, "notes": ["Our DFT code calculated the response to a field and the vibrations at Γ by perturbation theory in r²SCAN+D3, for the relaxed crystal."], "structure": {"origin_choice": 2, "cell": {"a": 6.098, "b": 11.546, "c": 11.681}, "sites": [["Sr", "8a", 0.125, 0.125, 0.125], ["N", "16g", 0.125, 0.125, 0.5001], ["N", "32h", 0.0198, 0.3085, 0.9985]], "relaxed_in": "r²SCAN+D3", "starting_structure": "a measured one from the Crystallography Open Database"}, "values": {"electronic_permittivity": 2.87, "static_permittivity": 6.1, "refractive_index": 1.693, "birefringence": 0.365, "lowest_optical_vibration_at_Γ_in_cm⁻¹": 50, "highest_vibration_at_Γ_without_the_longitudinal_shift_in_cm⁻¹": 2187, "highest_vibration_at_Γ_with_the_longitudinal_shift_in_cm⁻¹": 2252}, "notes_on_the_results": {"notes": ["Electronic permittivity ε∞, with the ions held: 3.42 along a, 2.97 along b and 2.21 along c, with a mean of 2.87. Well below the gap and above the vibrations, the mean gives a refractive index of 1.693, and the birefringence is 0.365.", "Born charges in e, as means over directions: Sr +2.76 (principal values +2.25, +2.80 and +3.22), N1 +1.22 (principal values −0.04, +0.02 and +3.69), N2 −1.30 (principal values −2.73, −0.75 and −0.42).", "Static permittivity, with the ions free and the cell held: 7.71 along a, 5.98 along b and 4.50 along c, with a mean of 6.06. Of the 3.19 that the ions add to the mean, 1.29 comes from the vibration at 184 cm⁻¹ (kinetic energy 52% N and 48% Sr), 0.68 from that at 160 cm⁻¹ (69% N and 31% Sr) and 0.65 from that at 144 cm⁻¹ (57% N and 43% Sr). The polar vibrations' mean frequency, weighted by what each adds and taken over inverse squares, is 175 cm⁻¹. That leaves out those under 144 cm⁻¹, which together add only 0.05.", "Optical vibrations at Γ, without the longitudinal shift, run from 50 to 2187 cm⁻¹, and number 39. The lowest one's kinetic energy is 99% N, and the highest one's 100% N. With the field that a long polar wave brings, the highest frequency in any direction is 2252 cm⁻¹."]}, "run_times": {"this_calculation": ["Our DFT code, r²SCAN+D3 DFPT Γ-point phonons, permittivity and Born charges with their ground state (14 atoms, 45 k-points, 45-point k-mesh for the density and further k-points of its own for the field's response): 11 s on 16 vCPUs (AMD EPYC)."]}}